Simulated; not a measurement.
{"formula": "CoPt5Cu4", "space_group": "P4/mmm", "property": "orbital make-up of the electronic states", "method": {"name": "r²SCAN, with Löwdin's projections of the states", "program": "our DFT code", "known_error": "In our tests on 61 crystals, our DFT code and VASP agreed within 0.05 eV on a centre and 1 point on a share nine times in ten, but another choice of orbitals often changes a share by 10 to 60% of itself, and typically moves a centre by 0.1 eV, or by 0.3 for an early metal's d and 0.7 for a metal's p."}, "notes": ["Our DFT code projects the states on free atoms' orbitals, made orthogonal by Löwdin's method, and our own script averages over energy, so counts and shares are approximate.", "A shell's centre is the mean energy of the middle 80% of its filled states, over all its element's atoms, and its marks are the means around their 10% and 90% points. Its count includes its share of the bonds, so a formally empty shell has one too.", "Energies are from the Fermi level, and states are counted down to −12 eV. A shell may have gaps between its marks, so its centre is a mean and needn't be a level. Weight in a distant band can pull a mark far out, and the centre too.", "Densities of states are of both spins, and are converged to about 5%, except beside narrow peaks and in dips. Those at the Fermi level are averaged over about 0.1 eV, so beside a steep edge they take in its tail.", "The rest of the states lies in shells that aren't named, such as most elements' outer s, or in no orbital, as between the atoms. Most metals' empty p shells aren't projected on, so their neighbours' counts and shares take in part of that weight.", "These states are calculated without spin–orbit coupling, which would split Pt 5d.", "The remaining notes are on the crystal's structure and ground state.", "r²SCAN puts the magnetic metals Cr, Fe and Co too low in energy beside many of their compounds, so one that has been made can seem unstable, most of all where that element is among its competing phases.", "r²SCAN can give a metal moments that are too large, or that the real one lacks, and can choose the wrong order."], "caution": "The crystal's structure or ground state is in some doubt; see the notes after the results.", "values": {"filled_shells": {"Co 3d": {"electrons_per_atom": 7.6, "centre_eV": -2.8, "lower_mark_eV": -5.2, "upper_mark_eV": -0.6}, "Pt 5d": {"electrons_per_atom": 9.1, "centre_eV": -3.17, "lower_mark_eV": -5.6, "upper_mark_eV": -0.7}, "Cu 3d": {"electrons_per_atom": 9.7, "centre_eV": -2.37, "lower_mark_eV": -4.3, "upper_mark_eV": -0.9}}, "states_at_the_fermi_level_per_eV_per_atom": 0.65, "mean_states_per_eV_per_atom_in_ranges_from_the_fermi_level": {"−1.5 to 0 eV": 1.58, "−0.3 to 0 eV": 1.06, "0 to 0.3 eV": 0.52, "0 to 1.5 eV": 0.43}, "shares_at_the_fermi_level_percent": {"Pt 5d": 43, "Cu 3d": 20, "Co 3d": 19, "the rest": 18}, "states_at_the_fermi_level_per_eV_per_atom_of_its_element": {"Co 3d": 1.25, "Pt 5d": 0.56, "Cu 3d": 0.32}}, "structure": {"cell": {"a": 2.738, "c": 17.947}, "sites": [["Co", "1a", 0, 0, 0], ["Pt", "1d", 0.5, 0.5, 0.5], ["Pt", "2h", 0.5, 0.5, 0.0991], ["Pt", "2h", 0.5, 0.5, 0.3001], ["Cu", "2g", 0, 0, 0.2008], ["Cu", "2g", 0, 0, 0.4001]], "relaxed_in": "r²SCAN", "starting_structure": "a calculated one from the Alexandria database"}, "ground_state": {"method": "r²SCAN", "program": "our DFT code", "energy_above_hull_meV_per_atom": 18, "magnetic_order": "ferromagnetic", "kind_of_order_is_decided_in_this_method": false}, "notes_on_the_results": {"notes": ["Within 1.5 eV of the Fermi level the density of states, per eV and atom and averaged over about 0.1 eV, is highest (2.33) at −1.40 eV. Within 1.5 eV of the Fermi level it is lowest (0.24) at the upper end of that range.", "The remaining notes are on the crystal's structure and ground state.", "The magnetic order is undecided, since the lowest states are too close to rank with confidence."]}, "run_times": {"this_property": ["Our DFT code, r²SCAN single point with density of states (10 atoms, 507 k-points, 2,304-point k-mesh for the density of states, spin-polarised): 59 s on 16 vCPUs (AMD EPYC)."]}}